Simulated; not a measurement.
{"formula": "Ag2MnSiSe4", "space_group": "I-42m", "property": "band gap and magnetic moments under pressure", "method": {"name": "r²SCAN+rVV10, from cells of slightly less and more volume with the shape and atoms relaxed, at 0 K", "program": "dft", "known_error": "In our tests of r²SCAN on nine mostly stiff crystals without moments, the gap's dE/d ln V was on average 1.0 eV from the measured one and its dE/dP 7 meV per GPa, though a soft crystal's error per GPa can be many times that, and those tests say nothing of a magnet's slopes."}, "notes": ["The remaining notes are on the crystal's structure and ground state.", "Without a U, the gap in r²SCAN+rVV10 of a compound with moments on an open d shell can be several times too narrow.", "r²SCAN+rVV10 can choose the wrong magnetic order, or give one to a crystal that really has none."], "values": {"gap_slope_with_pressure_meV_per_GPa": 41.6, "gap_slope_with_log_volume_eV": -2.43, "least_direct_gap_slope_with_log_volume_eV": -1.91, "log_moment_slope_with_log_volume": 0.09, "hydrostatic_bulk_modulus_GPa": 58.3}, "structure": {"cell": {"a": 5.687, "c": 12.095}, "sites": [["Ag", "4d", 0, 0.5, 0.25], ["Mn", "2a", 0, 0, 0], ["Si", "2b", 0, 0, 0.5], ["Se", "8i", 0.2301, 0.2301, 0.3887]], "relaxed_in": "r²SCAN+rVV10", "starting_structure": "a calculated one from the Alexandria database"}, "ground_state": {"method": "r²SCAN+rVV10", "program": "dft", "energy_above_hull_meV_per_atom": 43, "band_gap_eV": 1.2, "magnetic_order": "antiferromagnetic"}, "notes_on_the_results": {"notes": ["With 2% less and more volume (steps of 0.02 in ln V), and the shape and atoms relaxed, in the same magnetic order, the pressure changes by +1.22 and −1.11 GPa, which is a bulk modulus of 58.3 GPa. Each 1% of volume changes a by 0.36% and c by 0.29%.", "The r²SCAN+rVV10 gap changes by +48 meV when squeezed and by −49 meV when stretched, so dE/d ln V is −2.43 eV and dE/dP is 41.6 meV per GPa.", "The least direct gap changes by +38 meV when squeezed and by −39 meV when stretched, so its dE/d ln V is −1.91 eV and its dE/dP is 32.8 meV per GPa.", "The integral of the spin density's size, which is 0.62 μB per atom, changes by −0.18% when squeezed and by +0.17% when stretched, so d ln m/d ln V is 0.09.", "The remaining notes are on the crystal's structure and ground state.", "Another structure of this formula, one from the Materials Project in space group Pmn2_1, lies 17 meV per atom below the crystal."]}, "run_times": {"this_property": ["r²SCAN+rVV10 relaxation in a fixed cell, 7 runs (16 atoms, 98 k-points, spin-polarised): from 32 s (1 step) to 86 s (4 steps) on 16 vCPUs (Intel Xeon), summing to 7.0 min.", "r²SCAN+rVV10 single point with band energies, 3 runs (16 atoms, 98 k-points, spin-polarised): from 40 s (bands at 40 k-points) to 72 s (bands at 47 k-points) on 16 vCPUs (Intel Xeon), summing to 2.6 min.", "Together these used 2.6 vCPU-hours."]}}